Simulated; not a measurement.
{"formula": "SrAu2Zn", "space_group": "R-3m", "property": "optical response and colour of a metal", "method": {"name": "r²SCAN", "program": "dft", "known_error": "In our tests on 21 metals, its reflectance near 633 nm missed the measured one by 4 percentage points in the median, but by 19 to 28 in copper, TiN and AuAl₂, and in an earlier test by 38 in VN."}, "notes": ["The spectrum is that of independent particles, without local fields or spin–orbit coupling. The free electrons' damping isn't calculated, but taken as 0.1 eV. The transitions between bands are smeared by 0.1 eV, and their lifetimes, which would smooth peaks and dips, are left out.", "A reflectance is a flat surface's at normal incidence, and the colour is that of its mirror reflection in daylight. They and ε are means over polarisations. The film is free-standing and has that mean ε, and the sunlight is AM1.5G. The sphere is far smaller than the wavelength, and a value for a range is a mean over photon energy.", "r²SCAN puts the filled d bands of Au too high, so any transitions from them begin too low, in a true metal by some tenths of an eV.", "The lowest plasmon is taken as the first energy at which ε₁ rises through zero with an ε₂ under 2, or under 5 if that zero is sharp. The strongest peak of energy loss can lie far higher."], "values": {"unscreened_plasma_energy_of_free_electrons_eV": 5.99, "least_unscreened_plasma_energy_over_polarisations_eV": 3.44, "polarisation_of_plasmon_and_onset": "across c", "lowest_plasmon_eV": 7.65, "interband_onset_eV": null, "reflectance_percent": {"450 nm": 59, "550 nm": 65, "633 nm": 70, "650 nm": 71}, "permittivity_at_633_nm": {"ε1": -11, "ε2": 9.8}, "interband_ε2": {"0.5 eV": 34, "0.75 eV": 40, "1 eV": 23, "1.25 eV": 16, "1.5 eV": 13, "2 eV": 8.9, "3 eV": 4.0, "5 eV": 4.6}, "plasmonic_quality_−ε1/ε2_at_633_nm": 1.2, "colour_CIELAB": {"L*": 85, "a*": 1, "b*": 5, "C*": 6}, "sunlight_absorbed_by_an_opaque_piece_percent": 32, "daylight_through_a_10_nm_film_percent": 42, "width_of_hyperbolic_range_eV": 0.0, "absorption_of_a_small_sphere_in_water_um2_per_um3": {"400 to 700 nm": 28, "700 to 1350 nm": 4.6}, "mean_interband_ε2_from_800_to_2500_nm": 25}, "structure": {"cell": {"a": 4.519, "c": 15.886}, "sites": [["Sr", "3a", 0, 0, 0], ["Au", "6c", 0, 0, 0.2059], ["Zn", "3b", 0, 0, 0.5]], "relaxed_in": "r²SCAN", "starting_structure": "a calculated one from the Alexandria database"}, "ground_state": {"method": "r²SCAN", "program": "dft", "energy_above_hull_meV_per_atom": 35, "magnetic_order": "none"}, "notes_on_the_results": {"notes": ["The free electrons' plasma energy is 5.99 eV (6.9 across c and 3.4 along c). The plasmon is given for light polarised across c, where the crystal conducts best. That polarisation's ε₁ first rises through zero at 3.68 eV, but with an ε₂ of 3.6 that is too damped to count as a plasmon. With such a loss a zero counts only if its width is under a fifth of its energy, and this one's width is 2.09 eV. The lowest zero that is sharp, or has little loss, is the plasmon at 7.65 eV. By axis, the lowest plasmons are: 7.65 eV (a zero at 3.68 eV is too damped) across c and none under 8 eV (a zero at 1.12 eV is too damped) along c.", "Up to 8 eV, the mean ε₂ of the transitions between bands has a local peak of 5.1 at 3.9 eV. For light polarised across c, the ε₂ of the transitions between bands is already over 1 at 0.3 eV, the lowest energy that is looked at, so no onset is given. A clear window, in which it stays under 1 just above the plasmon, is looked for only where the plasmon lies under 5 eV.", "At 633 nm, by axis, ε is −16 + 8.8i across c and −1.9 + 12i along c. Depending on the polarisation, it reflects 80% across c and 49% along c, a contrast of 32 points by the unrounded values.", "Between 0.5 and 5 eV, a small sphere of it in water absorbs with its most prominent peak at 3.29 eV, where its cross-section for each volume is 102 μm² per μm³ and ε is −3.2 + 2.5i for the polarisation that absorbs most. The sphere's plasmon needs ε₁ near −3.5 and a small ε₂.", "From 4.02 eV to 6.27 eV, ε₁ is negative for one polarisation and positive for another, and that is the widest of several such stretches. But to count as hyperbolic it has to be larger in size than ε₂ in both, and no such range is 0.05 eV wide. Within that stretch it comes nearest at 4.60 eV, where ε is −1.5 + 4.3i across c and 2.1 + 3.6i along c.", "The remaining notes are on the crystal's structure and ground state.", "Another structure of this formula, one from Alexandria in space group Pnma, lies 9 meV per atom below the crystal."]}, "run_times": {"this_property": ["r²SCAN single point with independent-particle optics (4 atoms, 675 k-points, 63 bands, k·p interpolation between the k-points): 31 s on 4 vCPUs (AMD EPYC)."]}}